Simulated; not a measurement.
{"material": "amorphous Sb₁₇Ge₅Se₅₅Te₂₃", "family": "selector and phase-change alloys", "design": {"base": "Se", "second": "Sb", "second_percent": 17, "third": "Ge", "third_percent": 5, "fourth": "Te", "fourth_percent": 23}, "nominal_atomic_percent": {"Ge": 5.0, "Sb": 17.0, "Se": 55.0, "Te": 23.0}, "method": "One cell of this glass. A learned potential (a NEP) made a melt of about 100 atoms at 1400 K. The DFT code then cooled it on r²SCAN+rVV10's own forces, from 1200 to 300 K at 14 K/ps under 0.3 GPa, at Γ, with large-core PAW datasets, a cutoff of 300 eV, a smearing of 0.15 eV, steps of 10 fs and a loose convergence of the electrons. It then relaxed the atoms and the volume at 0 K, with its usual datasets. One cell's values scatter about the glass's. The load was chosen to bring six trial glasses near their measured densities when a learned potential cooled them. So fast a quench leaves more disorder than a real glass has, and the composition may really crystallise or unmix. The DFT code calculated the cells in r²SCAN+rVV10 at Γ, without spin. A cell counts as relaxed if no force is over 0.15 eV/Å. A learned potential proposes how the ions follow a strain or a field, and directions in which it slides are pinned. That can leave one cell's modulus a fifth too high. The moduli are Voigt's averages, an upper bound. Neighbours are counted within 0.4 Å of the sum of their covalent radii but not across four-membered rings, and their means are over the atoms. The mean bond length averages each kind of bond's median. The formation energy is from the elements' crystals, in the same build and at the same cutoff but on their own k-meshes, with no correction. The electrons' responses are plain r²SCAN's. ε∞ and the Born charges are by perturbation theory, on a shifted 2×2×2 mesh. The spectrum is the DFT code's, of independent electrons on a 2×2×2 mesh, with the empty bands raised by HSE06's shift. Tauc's line is fitted where α is 100,000 to 400,000 per cm. The index is at 1550 nm, from that spectrum alone. The index leaves out the defects' absorption, below the Tauc gap or under 0.25 eV in r²SCAN. From that cut up to the foot of the range of Tauc's fit, or to 0.2 eV above the cut if that is higher, ε₂ is capped by a curve of Tauc's form, (1 − cut/E)², which is scaled to meet the spectrum there, so that ε₂ falls to zero with no step. That shape is a choice. The cut, and the share of ε₂ that the cap keeps, are the whole glass's. A nearly gapless cell's index can be a fifth from the others'. In plain r²SCAN this cell's gap is 1.13 eV at Γ, but 1.03 eV on the spectrum's mesh, so a gap at Γ overstates its band gap.", "check_against_measurements": "None of these values has been checked against measurements.", "atoms_in_the_cell": {"Ge": 5, "Sb": 18, "Se": 57, "Te": 24}, "density_g_per_cm3": 4.987, "youngs_modulus_gpa": null, "mean_coordination": 2.346, "mean_bond_length_angstrom": 2.579, "formation_energy_ev_per_atom": -0.062, "static_dielectric_constant": 16.618, "refractive_index": 3.168, "tauc_gap_ev": null, "bulk_modulus_gpa": null, "shear_modulus_gpa": null, "electronic_dielectric_constant": 10.042, "hse06_gap_between_levels_at_gamma_ev": 1.525, "failures": [], "structure_relaxed_by_dft": {"cubic_cell_side_angstrom": 14.991, "positions_angstrom": {"Ge": [[14.239, 4.01, 2.575], [14.381, 6.042, 8.004], [12.166, 9.792, 11.122], [4.869, 13.107, 9.533], [6.054, 1.963, 4.722]], "Sb": [[12.714, 14.699, 10.101], [5.417, 8.272, 6.461], [6.041, 9.986, 11.086], [3.126, 0.255, 6.639], [4.493, 4.576, 13.724], [9.719, 1.473, 4.237], [12.099, 11.549, 7.75], [11.658, 10.325, 3.813], [2.504, 7.077, 0.317], [12.24, 2.596, 14.6], [0.833, 7.576, 6.343], [2.527, 1.612, 12.622], [2.416, 6.798, 10.179], [0.596, 3.492, 9.886], [6.853, 14.488, 1.984], [3.783, 9.19, 3.163], [12.148, 13.897, 1.683], [9.389, 12.483, 11.461]], "Se": [[10.593, 10.088, 9.332], [11.684, 11.608, 12.573], [1.938, 10.443, 4.937], [11.072, 0.419, 12.833], [5.965, 4.472, 11.547], [10.106, 2.761, 1.182], [5.178, 13.981, 0.028], [10.394, 14.041, 3.582], [2.738, 12.043, 9.409], [5.184, 5.496, 3.655], [11.141, 1.642, 6.384], [13.693, 8.239, 1.843], [6.61, 11.518, 9.076], [2.299, 8.554, 8.23], [4.075, 13.754, 4.719], [4.032, 6.19, 5.591], [0.486, 1.381, 14.275], [11.432, 4.306, 12.853], [9.646, 8.683, 1.65], [12.923, 2.021, 2.902], [1.705, 7.71, 2.699], [9.914, 5.164, 9.972], [2.517, 11.545, 11.756], [11.318, 11.444, 1.467], [1.446, 0.939, 9.465], [8.366, 0.154, 9.923], [6.47, 12.306, 3.405], [9.281, 14.09, 13.594], [12.253, 7.082, 7.599], [14.32, 13.021, 2.877], [13.402, 12.06, 4.804], [14.058, 1.31, 4.87], [12.027, 2.243, 9.71], [4.74, 8.32, 0.602], [7.649, 0.379, 5.468], [11.78, 7.717, 12.189], [14.796, 6.424, 10.364], [14.394, 3.717, 7.557], [13.708, 4.78, 0.401], [14.33, 9.685, 10.192], [14.274, 11.893, 9.222], [8.388, 6.684, 1.2], [6.727, 4.425, 0.48], [9.682, 8.697, 13.006], [7.589, 11.068, 12.871], [4.271, 2.551, 6.17], [4.504, 2.069, 14.258], [4.991, 1.184, 2.751], [9.677, 11.254, 5.33], [13.467, 8.834, 6.492], [0.931, 8.414, 13.682], [11.002, 13.861, 8.344], [13.541, 5.638, 4.174], [2.747, 4.635, 8.806], [1.988, 4.128, 12.588], [5.3, 14.926, 8.13], [4.942, 13.792, 11.812]], "Te": [[11.084, 4.217, 6.435], [9.237, 8.981, 6.401], [1.739, 3.687, 3.238], [14.351, 9.902, 0.031], [5.002, 2.587, 10.141], [7.275, 4.257, 4.468], [8.707, 4.771, 7.774], [11.072, 5.609, 3.599], [11.557, 7.0, 1.05], [4.943, 11.363, 14.928], [1.327, 0.99, 3.713], [10.079, 2.725, 11.303], [8.041, 2.369, 14.753], [5.834, 6.63, 8.779], [8.08, 6.821, 13.545], [14.58, 0.043, 7.974], [0.809, 13.924, 14.866], [3.039, 11.562, 1.909], [7.414, 11.083, 1.436], [0.258, 12.487, 12.594], [6.65, 0.758, 11.613], [7.482, 7.873, 4.603], [3.766, 11.674, 6.195], [7.75, 7.865, 10.348]]}}, "notes_on_the_results": {"why_null": "Values of tauc_gap_ev that aren't known to be sound are left out. Values of youngs_modulus_gpa, bulk_modulus_gpa and shear_modulus_gpa that aren't known to be sound are left out."}, "run_times": ["melt and quench on a learned NEP in LAMMPS, and an anneal on PET-MAD-S 1.6, of which only 4 hot melts are used here, 6 runs (96 to 104 atoms): 646 to 1,484 s each on 4 vCPUs (AMD EPYC, Intel Xeon).", "r²SCAN+rVV10 dynamics in the DFT code, for one of a quench's four stages, 16 runs (96 to 104 atoms): 221 to 406 s each on one H100.", "r²SCAN+rVV10 relaxation, 4 runs (96 to 104 atoms): 124 to 329 s each on 8 vCPUs (AMD EPYC).", "r²SCAN optical spectrum and HSE06 levels in the DFT code, 4 runs (96 to 104 atoms): 156 to 316 s each on 16 vCPUs (AMD EPYC, Intel Xeon).", "r²SCAN+rVV10 elastic constants in the DFT code, with the ions' moves proposed by the learned potential PET-MAD-S 1.6, 4 runs (96 to 104 atoms): 181 to 295 s each on 16 vCPUs (AMD EPYC, Intel Xeon).", "r²SCAN response to a field in the DFT code, 4 runs (96 to 104 atoms): 23 to 32 s each on one H100.", "r²SCAN+rVV10 force constants in the DFT code, along moves proposed by the learned potential PET-MAD-S 1.6, 4 runs (96 to 104 atoms): 176 to 286 s each on 16 vCPUs (AMD EPYC, Intel Xeon)."]}